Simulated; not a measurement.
{"formula": "LaPd2H3", "space_group": "Cc", "property": "band gap", "method": {"name": "HSE06, without phonons or spin–orbit coupling, but for the values that name the coupling", "program": "dft", "known_error": "In our tests on nine compounds of Pd, Pt or Ir without moments, none an oxide, fluoride or chloride, HSE06 missed the measured gap by 0.3 eV on average, either way."}, "notes": ["HSE06's band edges were sought on its k-mesh, at points where the ground state's bands lie at or near their edges, and where its own levels pointed to a narrower gap. So a place that symmetry doesn't fix is usually taken from those bands, and is only rough.", "Coordinates of k are in the reciprocal axes of the conventional cell."], "caution": "The crystal's structure or ground state is in some doubt; see the notes after the results.", "values": {"band_gap_eV": 1.45, "gap_type": "indirect", "valence_top_at": "near k = (0.29, 0.49, 0.45)", "conduction_bottom_at": "near k = (0.49, 0.5, −0.2)", "least_direct_gap_eV": 1.54, "least_direct_gap_at": "Γ", "band_gap_with_spin_orbit_eV": 1.42}, "structure": {"cell": {"a": 7.277, "b": 8.329, "c": 5.312, "beta": 100.07}, "sites": [["La", "4a", 0, 0.1962, 0], ["Pd", "4a", 0.179, 0.4709, 0.662], ["Pd", "4a", 0.3126, 0.0326, 0.7975], ["H", "4a", 0.1829, 0.0994, 0.4961], ["H", "4a", 0.3159, 0.4218, 0.974], ["H", "4a", 0.4449, 0.1258, 0.0837]], "relaxed_in": "r²SCAN", "starting_structure": "a calculated one from the Alexandria database"}, "ground_state": {"method": "r²SCAN", "program": "dft", "energy_above_hull_meV_per_atom": 54, "band_gap_eV": 1.02, "magnetic_order": "none"}, "notes_on_the_results": {"notes": ["The gap with spin–orbit coupling is HSE06's, less the 0.03 eV that the coupling takes from the gap in r²SCAN on this structure.", "The remaining notes are on the crystal's structure and ground state.", "Started from a learned potential's guess instead, DFT relaxes the crystal into another form, with space group Imma and 13.04 Å³ per atom, which is 30 meV per atom lower, and which the energy above the hull doesn't count."]}, "run_times": {"this_property": ["HSE06 single point with band energies (12 atoms, 5×5×5 k-mesh, bands at 11 k-points): 53 s on 16 vCPUs (Intel Xeon).", "r²SCAN+SOC single point with band energies (12 atoms, 60 k-points, with a search for the band edges over many further k-points): 34 s on 16 vCPUs (AMD EPYC).", "Together these used 23 vCPU-minutes.", "Of these, the runs added for a study of the band edges with spin–orbit coupling (methods run: r²SCAN+SOC) used 9.1 vCPU-minutes.", "A calculation may also rest on runs that weren't added for it."]}}